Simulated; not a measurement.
{"material": "amorphous La₇₀Al₂₃Hf₇ oxynitride with 17% N", "family": "amorphous high-κ oxides", "design": {"base": "La", "second": "Al", "second_percent": 23, "third": "Hf", "third_percent": 7, "fourth": null, "fourth_percent": 0, "nitrogen": 17}, "nominal_atomic_percent": {"Al": 9.52, "Hf": 2.9, "La": 28.99, "N": 9.96, "O": 48.63}, "method": "The learned potential PET-MAD-S 1.6 cooled 6 melts of about 100 atoms (starting temperature 3800 to 4400 K) at 84 to 97 K/ps, with its pressure corrected to DFT's, to 45% of their starting temperature, and then to 300 K in a few ps. r²SCAN+rVV10 then relaxed each glass's atoms and volume at 0 K. Springs kept the hot anions from pairing. So fast a quench leaves more disorder than a real glass has, and the composition may really crystallise or unmix. VASP then calculated the cells in r²SCAN+rVV10 at one k-point, without spin. A cell counts as relaxed if no force is over 0.15 eV/Å. A learned potential proposes how the ions follow a strain or a field, and directions in which it slides are pinned. That can leave one cell's modulus a fifth too high. The moduli are Voigt's averages, an upper bound. Neighbours are counted within 1.32 times the cation's usual distance to its three nearest anions, and their means are over the cations. The mean bond length averages each kind of bond's median. The formation energy is from the elements' crystals and molecules, whose runs had their own cutoff and k-meshes, with no correction. The electrons' responses are plain r²SCAN's. The spectrum is of independent electrons on a finer mesh, with the empty bands raised by HSE06's shift. Tauc's line is fitted where α is 30,000 to 200,000 per cm, and no gap is given where it ends well below the cells' lowest transitions. The index is at 633 nm, from ε∞ in a finite field, with that spectrum's dispersion.", "check_against_measurements": {"summary": "Against measurements on dense films and bulk glasses of oxides and oxynitrides, this method's mean error, and its root-mean-square error in a change, were: density 1% low and 5% (45 cases); Young's modulus 18% low and 21% (29 cases); index 1% high and 3% (34 cases); dielectric constant κ 3% low and 37% (76 cases); Tauc gap 13% low and 23% (31 cases, and 1 with no value). Over amorphous materials of all sorts, they were 1% high and 2% for 50 bond lengths, and 1% high and 13% for 53 coordination numbers. No formation energy or thermal conductivity was compared.", "properties": {"density": {"bar": "met", "least_change_taken_as_resolved": "12%"}, "Young's modulus": {"bar": "missed, with an error in a change of 21% (23% among films), against a bar of 11% and 64% for predicting no change", "least_change_taken_as_resolved": "26%"}, "refractive index": {"bar": "missed, with an error in a change of 4.1% among films, against a bar of 3.5% and 19% for predicting no change", "least_change_taken_as_resolved": "7%"}, "dielectric constant κ": {"bar": "missed, with an error in a change of 37% (45% among films), against a bar of 15% and 90% for predicting no change", "least_change_taken_as_resolved": "57%"}, "Tauc gap": {"bar": "missed, with an error in a change of 23%, against a bar of 9% and 39% for predicting no change", "least_change_taken_as_resolved": "26%"}, "mean bond length": {"bar": "missed, with an error in a change of 2.7% among films, against a bar of 2% and 22% for predicting no change", "least_change_taken_as_resolved": "4%"}, "mean coordination number": {"bar": "missed, with an error in a change of 13% (15% among films), against a bar of 10% and 69% for predicting no change", "least_change_taken_as_resolved": "17%"}}}, "known_limit": "In the comparison with measurements, five of nine films with much La or Zr had a calculated κ of 1.6 to 1.8 times the measured one, though two of LaLuO₃ had a third too little. So a rise in κ that comes from adding either may not be real.", "density_g_per_cm3": {"mean": 5.948, "standard_error": 0.076, "cells": 6}, "youngs_modulus_gpa": {"mean": 86.895, "standard_error": 3.749, "cells": 6}, "refractive_index": {"mean": 2.129, "standard_error": 0.003, "cells": 4}, "static_dielectric_constant": {"mean": 24.309, "standard_error": 1.29, "cells": 4}, "tauc_gap_ev": {"mean": 3.627, "standard_error": 0.105, "cells": 4}, "mean_coordination": {"mean": 5.839, "standard_error": 0.052, "cells": 6}, "mean_bond_length_angstrom": {"mean": 2.351, "standard_error": 0.007, "cells": 6}, "formation_energy_ev_per_atom": {"mean": -3.204, "standard_error": 0.01, "cells": 6}, "reuss_lower_bound_on_youngs_modulus_gpa": 78.399, "neighbours": {"Al": {"N": {"number": 1.14, "median_distance_angstrom": 1.857}, "O": {"number": 2.895, "median_distance_angstrom": 1.775}}, "Hf": {"N": {"number": 1.389, "median_distance_angstrom": 2.049}, "O": {"number": 4.056, "median_distance_angstrom": 2.087}}, "La": {"N": {"number": 1.069, "median_distance_angstrom": 2.544}, "O": {"number": 5.405, "median_distance_angstrom": 2.478}}, "N": {"Al": {"number": 1.083, "median_distance_angstrom": 1.857}, "Hf": {"number": 0.417, "median_distance_angstrom": 2.049}, "La": {"number": 3.083, "median_distance_angstrom": 2.544}}, "O": {"Al": {"number": 0.567, "median_distance_angstrom": 1.775}, "Hf": {"number": 0.251, "median_distance_angstrom": 2.087}, "La": {"number": 3.213, "median_distance_angstrom": 2.478}}}, "spectrum": {"note": "Near and below the gap it includes the defect states that so fast a quench leaves.", "photon_energy_ev": [2.6, 3.1, 3.6, 4.1, 4.6, 5.1, 5.6, 6.1, 6.6], "epsilon_2": [0.0, 0.0, 0.078, 0.243, 0.746, 1.43, 2.258, 2.992, 3.778]}, "notes_on_the_results": {"remarks": ["HSE06's highest filled and lowest empty levels at Γ, which may be a defect's, lie 3.72, 3.43, 3.46, 3.81 eV apart in the cells. It puts the six levels on each side of the gap 0.88 eV further apart, on average, than r²SCAN does.", "Tauc's line is fitted to the cells' mean r²SCAN spectrum of independent electrons, raised by that much, where α is 30,000 to 200,000 cm⁻¹. α first reaches 10,000 cm⁻¹ at 3.70 eV and 100,000 cm⁻¹ at 4.80 eV.", "The cells' own indices are 2.131, 2.122, 2.133, 2.132, and those cells' mean density is 5.999 g/cm³."]}, "run_times": ["melt and quench on the learned potential PET-MAD-S 1.6 (with VASP's single points, to correct its pressure), 6 runs (99 to 104 atoms): 7,066 to 13,820 s each on 4 vCPUs (AMD EPYC).", "r²SCAN+rVV10 relaxation in VASP, 6 runs (99 to 104 atoms): 548 to 3,803 s each on 16 vCPUs (AMD EPYC, Intel Xeon).", "r²SCAN response to a field in VASP, 4 runs (99 to 104 atoms): 3,234 to 5,434 s each on 16 vCPUs (AMD EPYC, Intel Xeon).", "r²SCAN+rVV10 force constants in VASP, 4 runs (99 to 104 atoms): 1,208 to 1,688 s each on 16 vCPUs (AMD EPYC, Intel Xeon).", "r²SCAN+rVV10 elastic constants in VASP, 6 runs (99 to 104 atoms): 2,039 to 4,513 s each on 16 vCPUs (AMD EPYC, Intel Xeon).", "HSE06 levels in VASP, 4 runs (99 to 104 atoms): 453 to 599 s each on 16 vCPUs (AMD EPYC, Intel Xeon).", "r²SCAN optical spectrum in VASP, 4 runs (99 to 104 atoms): 1,643 to 2,189 s each on 16 vCPUs (AMD EPYC).", "r²SCAN response to a field in VASP (again, by damped steps, as the Born charges had missed their sum rule) (104 atoms): 8,112 s on 16 vCPUs (AMD EPYC)."]}